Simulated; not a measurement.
{"formula": "Na3MnF6", "space_group": "P2_1/c", "property": "band gap", "method": {"name": "HSE06, without phonons or spin–orbit coupling", "program": "dft", "known_error": "In our tests on 44 magnetic insulators of 3d metals, HSE06 missed the measured gap, mostly an edge of absorption, by 0.7 eV on average, and was usually too wide."}, "notes": ["The least direct gap is taken within one spin.", "Excitations within a partly filled d shell can absorb light far below this gap.", "Coordinates of k are in the reciprocal axes of the conventional cell.", "The remaining notes are on the crystal's structure and ground state.", "r²SCAN+U can choose the wrong magnetic order, or give one to a crystal that really has none."], "caution": "The crystal's structure or ground state is in some doubt; see the notes after the results.", "structure": {"cell": {"a": 5.409, "b": 5.65, "c": 9.596, "beta": 122.46}, "sites": [["Na", "2a", 0, 0, 0], ["Na", "4e", 0.2669, 0.0608, 0.7528], ["Mn", "2d", 0.5, 0, 0.5], ["F", "4e", 0.1391, 0.0599, 0.2628], ["F", "4e", 0.2816, 0.6754, 0.0609], ["F", "4e", 0.4034, 0.2217, 0.0694]], "relaxed_in": "r²SCAN+U (U = 1.7 eV on Mn)", "starting_structure": "a measured one from the Crystallography Open Database"}, "values": {"band_gap_eV": 3.6, "gap_type": "indirect, but nearly direct", "valence_top_at": "Γ", "conduction_bottom_at": "zone-boundary point k = (0.5, 0.5, −0.5)", "least_direct_gap_eV": 3.63, "least_direct_gap_at": "zone-boundary point k = (0.5, 0.5, 0)", "sizes_of_the_largest_moments_within_atomic_spheres_μB": {"Mn": 3.29}}, "ground_state": {"method": "r²SCAN+U", "program": "dft", "energy_above_hull_meV_per_atom": 0, "band_gap_eV": 1.75, "magnetic_order": "ferromagnetic", "kind_of_order_is_decided_in_this_method": false}, "notes_on_the_results": {"notes": ["Both edges belong to the majority spin.", "The remaining notes are on the crystal's structure and ground state.", "The magnetic order is undecided, since the lowest states are too close to rank with confidence."]}, "run_times": {"this_property": ["HSE06 single point with band energies (20 atoms, 36 k-points, bands at 7 k-points, spin-polarised): 72 s on 16 vCPUs (AMD EPYC)."]}}